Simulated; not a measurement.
{"formula": "La2VIr3P4", "space_group": "P-4m2", "property": "Mössbauer parameters", "of": {"nucleus": "193Ir"}, "method": {"name": "r²SCAN", "program": "dft", "known_error": "These runs use the DFT code's usual PAW data, as the ground state did."}, "notes": ["The hyperfine field rests on the calculated magnetic order, leaves out its orbital and dipolar parts, which can be as large, and isn't given as a value. It has hardly been tested at this nucleus, and may be several times off.", "Spin–orbit coupling is left out, which can move the gradients at and beside Ir. In our tests it moved some heavy elements' by next to nothing, and Bi's in Bi₂Se₃ by over half.", "The gradients are those of the magnetic state, whose order, uneven filling of the orbitals or slight distortion can give a site a gradient or an asymmetry that the structure's symmetry forbids.", "The remaining notes are on the crystal's structure and ground state.", "r²SCAN can give a metal moments that are too large, or that the real one lacks, and can choose the wrong order."], "values": {"sites": {"Ir1": {"isomer_shift_mm_per_s": -0.67, "quadrupole_splitting_mm_per_s": 1.45, "Vzz_1e21_V_per_m2": 9.38, "asymmetry": 0, "Vzz_axis": "along c", "contact_hyperfine_field_T": null}, "Ir2": {"isomer_shift_mm_per_s": 0.56, "quadrupole_splitting_mm_per_s": 0.76, "Vzz_1e21_V_per_m2": 4.84, "asymmetry": 0.34, "Vzz_axis": "at right angles to c", "contact_hyperfine_field_T": null}}, "mean_isomer_shift_mm_per_s": 0.15}, "structure": {"cell": {"a": 4.244, "c": 9.623}, "sites": [["La", "2g", 0, 0.5, 0.2617], ["V", "1a", 0, 0, 0], ["Ir", "1b", 0.5, 0.5, 0], ["Ir", "2g", 0, 0.5, 0.6084], ["P", "1c", 0.5, 0.5, 0.5], ["P", "1d", 0, 0, 0.5], ["P", "2g", 0, 0.5, 0.87]], "relaxed_in": "r²SCAN", "starting_structure": "a calculated one from the Alexandria database"}, "ground_state": {"method": "r²SCAN", "program": "dft", "energy_above_hull_meV_per_atom": 24, "magnetic_order": "antiferromagnetic"}, "notes_on_the_results": {"notes": ["The parameters are for atoms at rest. Velocities are for the γ ray of 73 keV. The splitting has the sign of eQVzz, for the ground level's tabulated quadrupole moment Q of +751 mb (Stone, IAEA, INDC(NDS)-0833, 2021). A site's number counts its element's sites in the structure's order.", "At Ir1 the calculation gives a contact hyperfine field of size 28.4 T.", "At Ir2 the calculation gives a contact hyperfine field of size 5.4 T.", "By Löwdin's projections in the DFT code, Ir1's d orbitals hold 8.11 electrons, and dxy + dx²−y² − (dxz + dyz)/2 − dz² is −0.13, with z along the axis of Vzz; Ir2's d orbitals hold 8.02 electrons, and dxy + dx²−y² − (dxz + dyz)/2 − dz² is +0.10, with z along the axis of Vzz. These counts move charge from anions to cations, so they compare only between sites with like neighbours, and to about 0.03 electron. A positive imbalance makes Vzz more positive, but uneven p orbitals, which aren't counted, often outweigh it.", "The isomer shift is against Ir metal, from the density at the nucleus by a straight line that is fitted to the measured shifts of 7 sites. So few sites make the known error itself unsure, and five of them are complex ions, which we calculated in salts of our own choice."]}, "run_times": {"this_property": ["r²SCAN single point with electric field gradients (20 atoms, 576 k-points, spin-polarised): 3.2 min on 16 vCPUs (Intel Xeon).", "r²SCAN single point with electric field gradients on a coarser k-mesh as a check (20 atoms, 256 k-points, spin-polarised): 3.2 min on 4 vCPUs (Intel Xeon).", "r²SCAN single point (20 atoms, 256 k-points, spin-polarised): 45 s on 16 vCPUs (AMD EPYC).", "Together these used 76 vCPU-minutes."]}}